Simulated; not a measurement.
{"formula": "KBaIrH6", "space_group": "F-43m", "property": "electric field gradients and quadrupole couplings", "method": {"name": "r²SCAN", "program": "dft", "known_error": "In our tests on 74 crystals, 83 quadrupole couplings of various elements lay typically 10% from the measured ones, and within 25% four times in five, though small ones can be far off."}, "notes": ["The gradients are for atoms at rest. Vzz is the tensor's principal value of largest size. A coupling is the size of eQVzz/h, for the isotope's tabulated quadrupole moment Q (Stone, IAEA, INDC(NDS)-0833, 2021).", "Spin–orbit coupling is left out, which can move the gradients at and beside Ir. In our tests it moved some heavy elements' by next to nothing, and Bi's in Bi₂Se₃ by over half.", "Our tests had no ²H.", "The remaining notes are on the crystal's structure and ground state.", "The gap in r²SCAN is typically 20 to 30% too narrow, by our tests.", "With spin–orbit coupling a gap in r²SCAN is usually too narrow, so it needn't be nearer the real one than the gap without."], "values": {"sites": {"K": {"Vzz_1e21_V_per_m2": 0.0}, "Ba": {"Vzz_1e21_V_per_m2": 0.0}, "Ir": {"Vzz_1e21_V_per_m2": 0.0}, "H": {"Vzz_1e21_V_per_m2": 1.17, "asymmetry": 0.09, "Vzz_axis": "along ⟨100⟩ (towards a neighbouring Ir)", "isotope": "2H", "quadrupole_coupling_size_MHz": 0.081, "highest_NQR_line_MHz": 0.063}}}, "structure": {"cell": {"a": 8.016}, "sites": [["K", "4a", 0, 0, 0], ["Ba", "4b", 0.5, 0.5, 0.5], ["Ir", "4c", 0.25, 0.25, 0.25], ["H", "24g", 0.0408, 0.25, 0.25]], "relaxed_in": "r²SCAN", "starting_structure": "a calculated one, made by putting other elements into a structure from the Materials Project or the Crystallography Open Database and relaxing it with the learned potential PET-OMat"}, "ground_state": {"method": "r²SCAN", "program": "dft", "energy_above_hull_meV_per_atom": 0, "magnetic_order": "none"}, "notes_on_the_results": {"notes": ["Among the atoms of H, Vzz lies along 3 different directions."]}, "run_times": {"this_property": ["r²SCAN single point with electric field gradients (9 atoms, 7×7×7 k-mesh): 9 s on 4 vCPUs (Intel Xeon)."]}}